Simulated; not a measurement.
{"formula": "BeAl2SiN4", "space_group": "I-42m", "property": "point defect", "of": {"defect": "N vacancy"}, "method": {"name": "DD-RSH-CAM supercell at one k-point, with the atoms held where r²SCAN left them after a search in PBEsol, and corrected for its size", "program": "VASP 6.6.1, with our DFT code for the band gap and the permittivities, and pydefect 0.10.1 for the correction", "known_error": "Seven anion vacancies' levels were 0.2 eV from measured ones on average."}, "notes": ["Charges from +3 to −3 were calculated, in a supercell of 96 atoms whose images lie 9.9 Å apart. There, at one mean-value k-point, away from Γ, VASP relaxed 18 defect structures with PBEsol, and then, with r²SCAN, the best at each charge that the defect held. A relaxation stops, often at its first step in the second functional, once it is predicted to gain under 4 meV more in the first or 8 meV in the second, and that gain is counted. One that runs out of steps may have up to 50 meV left. The size correction (after Kumagai and Oba) uses a static permittivity of 8.1 to 8.8 by axis.", "The remaining notes are on the crystal's structure and ground state.", "The gap in r²SCAN is typically 20 to 30% too narrow, by our tests."], "caution": "Some of these results are doubtful; see the notes after them.", "structure": {"cell": {"a": 4.22, "c": 8.446}, "sites": [["Be", "2a", 0, 0, 0], ["Al", "4d", 0, 0.5, 0.25], ["Si", "2b", 0, 0, 0.5], ["N", "8i", 0.2435, 0.2435, 0.3831]], "relaxed_in": "r²SCAN", "starting_structure": "a calculated one from the Alexandria database"}, "values": {"host_band_gap_eV": 5.66, "stable_charges": [3, 2, 1, 0, -1], "transition_levels": [{"charges": "+3/+2", "above_valence_band_eV": 1.43, "below_conduction_band_eV": 4.23}, {"charges": "+2/+1", "above_valence_band_eV": 1.58, "below_conduction_band_eV": 4.08}, {"charges": "+1/0", "above_valence_band_eV": 4.8, "below_conduction_band_eV": 0.86}, {"charges": "0/-1", "above_valence_band_eV": 5.3, "below_conduction_band_eV": 0.36}]}, "ground_state": {"method": "r²SCAN", "program": "our DFT code", "energy_above_hull_meV_per_atom": 50, "magnetic_order": "none"}, "notes_on_the_results": {"notes": ["VASP then ran DD-RSH-CAM on six of the defect's structures and on the perfect cell, with the atoms held. Those are the states that were stable in r²SCAN or might become so, and the hybrid hasn't tested any other charge. The valence-band top is the perfect cell's highest level, moved by r²SCAN's step from its k-point to the true top, and the gap of 5.7 eV is DD-RSH-CAM's by our DFT code. DD-RSH-CAM's share of exact exchange falls from 100% at short range to 23% at long range, which is the inverse of the crystal's electronic permittivity, and is half way between at 0.3 Å.", "As the Fermi level rises through the gap, the defect's charge goes from +3 to +2, then +1, then 0, then −1. (+3/+2) lies 1.43 eV above the valence-band top and 4.23 eV below the conduction-band bottom. (+2/+1) lies 1.58 eV above the valence-band top and 4.08 eV below the conduction-band bottom. (+1/0) lies 4.80 eV above the valence-band top and 0.86 eV below the conduction-band bottom. (0/−1) lies 5.30 eV above the valence-band top and 0.36 eV below the conduction-band bottom.", "Counting from the valence-band top, the study from r²SCAN's energies, in HSE06's gap of 4.7 eV, has (+3/+2) at 0.81 eV; (+2/+1) at 1.07 eV; (+1/0) at 4.23 eV. That puts (+3/+2) 3.88 eV, (+2/+1) 3.62 eV and (+1/0) 0.46 eV below HSE06's conduction-band bottom.", "At a charge of +3, its nearest Si (at first 1.76 Å away) moves about 0.45 Å outwards, its nearest Be (at first 1.82 Å away) moves about 0.45 Å outwards, and its 2 nearest Al (at first 1.87 Å away) move about 0.4 Å outwards. At a charge of +2, with one unpaired electron and 57% of the atoms' spin on three N, one Si and two Al, its nearest Si (at first 1.76 Å away) moves about 0.25 Å outwards, its nearest Be (at first 1.82 Å away) moves about 0.4 Å outwards, and its 2 nearest Al (at first 1.87 Å away) move about 0.15 Å outwards. At a charge of +1, its nearest Si (at first 1.76 Å away) moves by under 0.05 Å on average, its nearest Be (at first 1.82 Å away) moves about 0.35 Å outwards, and its 2 nearest Al (at first 1.87 Å away) move about 0.05 Å inwards. At a charge of 0, with one unpaired electron, its nearest Si (at first 1.76 Å away) moves about 0.05 Å outwards, its nearest Be (at first 1.82 Å away) moves about 0.25 Å outwards, and its 2 nearest Al (at first 1.87 Å away) move about 0.15 Å inwards. At a charge of −1, its nearest Si (at first 1.76 Å away) moves about 0.05 Å outwards, its nearest Be (at first 1.82 Å away) moves about 0.15 Å outwards, and its 2 nearest Al (at first 1.87 Å away) move about 0.2 Å inwards.", "The charge +2 is stable by only 0.08 eV, which is within this method's error, so it may not be stable at all."]}, "run_times": {"this_property": ["Our DFT code, r²SCAN DFPT permittivity and Born charges with their ground state (8 atoms, 128 k-points, further k-points of its own for the field's response): 7 s on 4 vCPUs (AMD EPYC 9R45).", "Our DFT code, RPA@r²SCAN dielectric matrix at one q-point with its ground state (8 atoms, 9 k-points, 675 empty bands, 150 eV screening cutoff): 12 s on 4 vCPUs (Intel Xeon).", "Our DFT code, DD-RSH-CAM single point (8 atoms, 75 k-points): 4 s on 16 vCPUs (Intel Xeon 6975P-C).", "Our DFT code, DD-RSH-CAM's screened stand-in single point with band energies (8 atoms, 75 k-points, bands at 1 k-point): 5 s on 16 vCPUs (AMD EPYC).", "Our DFT code, r²SCAN single point (8 atoms, 128 k-points): 5 s on 4 vCPUs (Intel Xeon 6975P-C).", "Our DFT code, HSE06 single point with band energies (8 atoms, 75 k-points, bands at 1 k-point): 6 s on 16 vCPUs (Intel Xeon Platinum 8488C).", "Our DFT code, r²SCAN single point with band energies (8 atoms, 245 k-points, bands at 4 k-points): 7 s on 4 vCPUs (Intel Xeon Platinum 8259CL).", "Our DFT code, r²SCAN DFPT Γ-point phonons, permittivity and Born charges with their ground state (8 atoms, 128 k-points, further k-points of its own for the field's response): 20 s on 4 vCPUs (Intel Xeon Platinum 8124M).", "pydefect, finite-size charge corrections, 26 runs: 2 to 3 s each on 4 vCPUs, summing to 62 s.", "Its runs, timed or not, include those on the perfect crystal, and the semilocal search for the defect's structures."]}}